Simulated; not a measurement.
{"formula": "NiMoO4", "space_group": "C2/m", "property": "electric field gradients and quadrupole couplings", "method": {"name": "r²SCAN+U (U = 2.4 eV on Ni and 2.7 eV on Mo)", "program": "our DFT code", "known_error": "In our tests on 74 crystals, none a known magnet or with a U, 83 quadrupole couplings lay typically 10% from the measured ones, but small ones can be far off, and in four salts with nearly degenerate d orbitals Fe's Mössbauer splittings were mostly 1.6 to 3 times too large."}, "notes": ["The gradients are for atoms at rest. Vzz is the tensor's principal value of largest size. A coupling is the size of eQVzz/h, for the isotope's tabulated quadrupole moment Q (Stone, IAEA, INDC(NDS)-0833, 2021). A site's number counts its element's sites in the structure's order.", "The gradients are those of the magnetic state, whose order, uneven filling of the orbitals or slight distortion can give a site a gradient or an asymmetry that the structure's symmetry forbids. Where it makes a site's atoms differ, the largest is given. An NQR line leaves out the hyperfine field of that order, which would split it.", "The remaining notes are on the crystal's structure and ground state.", "In our tests on oxides of divalent Mn or Ni, the gap in r²SCAN with a U was mostly too narrow, by up to 1.8 eV.", "r²SCAN+U can choose the wrong magnetic order, or give one to a crystal that really has none."], "caution": "Some of these results are doubtful; see the notes after them.", "structure": {"cell": {"a": 9.611, "b": 8.793, "c": 7.65, "beta": 114.03}, "sites": [["Ni", "4g", 0, 0.1856, 0], ["Ni", "4i", 0.1852, 0, 0.3426], ["Mo", "4h", 0, 0.2188, 0.5], ["Mo", "4i", 0.2194, 0, 0.8619], ["O", "4i", 0.1503, 0, 0.0603], ["O", "4i", 0.1529, 0, 0.5888], ["O", "8j", 0.0011, 0.1513, 0.7368], ["O", "8j", 0.1559, 0.3381, 0.5793], ["O", "8j", 0.1613, 0.3443, 0.0783]], "relaxed_in": "r²SCAN+U (U = 2.4 eV on Ni and 2.7 eV on Mo)", "starting_structure": "a calculated one from the Materials Project"}, "values": {"sites": {"Ni1": {"Vzz_1e21_V_per_m2": -0.44, "asymmetry": 0.6, "isotope": "61Ni", "quadrupole_coupling_size_MHz": 1.7, "highest_NQR_line_MHz": 0.902}, "Ni2": {"Vzz_1e21_V_per_m2": 0.28, "asymmetry": 0.38, "isotope": "61Ni", "quadrupole_coupling_size_MHz": 1.1, "highest_NQR_line_MHz": 0.563}, "Mo1": {"Vzz_1e21_V_per_m2": -9.65, "asymmetry": 0.59, "isotope": "95Mo", "quadrupole_coupling_size_MHz": 5.13, "highest_NQR_line_MHz": 1.45}, "Mo2": {"Vzz_1e21_V_per_m2": -8.89, "asymmetry": 0.65, "isotope": "95Mo", "quadrupole_coupling_size_MHz": 4.73, "highest_NQR_line_MHz": 1.32}, "O1": {"Vzz_1e21_V_per_m2": 4.54, "asymmetry": 0.89, "Vzz_axis": "at 14° to its shortest bond (to Mo)", "isotope": "17O", "quadrupole_coupling_size_MHz": 2.81, "highest_NQR_line_MHz": 0.756}, "O2": {"Vzz_1e21_V_per_m2": 4.57, "asymmetry": 0.98, "isotope": "17O", "quadrupole_coupling_size_MHz": 2.83, "highest_NQR_line_MHz": 0.75}, "O3": {"Vzz_1e21_V_per_m2": -4.5, "asymmetry": 0.99, "isotope": "17O", "quadrupole_coupling_size_MHz": 2.79, "highest_NQR_line_MHz": 0.738}, "O4": {"Vzz_1e21_V_per_m2": -2.42, "asymmetry": 0.75, "Vzz_axis": "at 84° to its shortest bond (to Mo)", "isotope": "17O", "quadrupole_coupling_size_MHz": 1.5, "highest_NQR_line_MHz": 0.413}, "O5": {"Vzz_1e21_V_per_m2": -2.47, "asymmetry": 0.66, "Vzz_axis": "at 83° to its shortest bond (to Mo)", "isotope": "17O", "quadrupole_coupling_size_MHz": 1.53, "highest_NQR_line_MHz": 0.428}}}, "ground_state": {"method": "r²SCAN+U", "program": "our DFT code", "energy_above_hull_meV_per_atom": 0, "magnetic_order": "ferromagnetic", "kind_of_order_is_decided_in_this_method": false}, "notes_on_the_results": {"notes": ["By Löwdin's projections, O1's p orbital along the axis of Vzz holds 1.60 electrons, and the two across it 1.73 each on average; O2's p orbital along the axis of Vzz holds 1.60 electrons, and the two across it 1.72 each on average; O3's p orbital along the axis of Vzz holds 1.75 electrons, and the two across it 1.65 each on average. These counts move charge from anions to cations, so they compare only between sites with like neighbours, and to about 0.03 electron. So small an imbalance says little about the gradient.", "The gradient at Ni1 and Ni2 is less sure than the known error says. In our repeats of gradients over 0.3 × 10²¹ V/m² that passed our other checks, our DFT code's and VASP's sizes differed by over a quarter at 17 of 48 sites of Ni and 12 of 44 of Ir, against 4% of all others.", "Where the asymmetry is near 1, Vzz's sign and axis say little.", "The remaining notes are on the crystal's structure and ground state.", "The magnetic order is undecided, since the lowest states are too close to rank with confidence.", "The gap depends on the order: in r²SCAN+U and on the same k-points, another state, with opposed spins and no net moment, has a gap that is 0.14 eV wider."]}, "run_times": {"this_property": ["Our DFT code, r²SCAN+U single point with electric field gradients (24 atoms, 144 k-points, spin-polarised): 37 s on 16 vCPUs (AMD EPYC).", "Our DFT code, r²SCAN+U single point (24 atoms, 144 k-points, spin-polarised): 42 s on 16 vCPUs (AMD EPYC).", "Together these used 21 vCPU-minutes."]}}